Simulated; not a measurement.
{"formula": "Cd4P2I3", "space_group": "Pbca", "property": "relaxed structure and ground state", "method": {"name": "PBEsol", "program": "VASP 6.6.1", "in_general": "The crystal is relaxed with density functional theory in VASP, a plane-wave PAW code, using PBEsol, a GGA functional, with spin. DFT starts from a learned potential's guess (PET-MAD or PET-OMat) where that lies near the starting structure, and from the starting structure too where the guess goes far. A few collinear magnetic orders are tried wherever a moment survives, and the relaxation keeps the starting symmetry unless such an order lowers it. All this is at 0 K, for perfectly ordered crystals, without zero-point energy, spin–orbit coupling, a Hubbard U or long-range dispersion forces. VASP gives the energies, forces and stresses, and our own optimiser moves the atoms and the cell, with the stress corrected for the finite cutoff.", "caveats": ["Spin–orbit coupling, which is left out, may narrow this gap. In our tests on 207 iodides, pooled over methods from PBE and r²SCAN to hybrids and G₀W₀, it took 0.2 eV off the gap in the median, and up to 0.5."]}, "values": {"volume_Å3_per_atom": 28.23, "density_g_per_cm3": 5.83, "formation_energy_eV_per_atom": -0.322, "band_gap_eV": 1.53, "least_direct_gap_eV": 1.55, "magnetic_order": "none"}, "structure": {"cell": {"a": 12.485, "b": 12.926, "c": 12.593}, "sites": [["Cd", "8c", 0.0425, 0.2133, 0.069], ["Cd", "8c", 0.0873, 0.0639, 0.7917], ["Cd", "8c", 0.0947, 0.5152, 0.9284], ["Cd", "8c", 0.2036, 0.5873, 0.577], ["P", "8c", 0.0537, 0.5466, 0.4509], ["P", "8c", 0.0948, 0.1041, 0.597], ["I", "8c", 0.064, 0.7437, 0.6761], ["I", "8c", 0.1854, 0.0779, 0.2454], ["I", "8c", 0.2478, 0.6801, 0.9297]], "relaxed_in": "PBEsol", "starting_structure": "a measured one from the Crystallography Open Database", "before_relaxation": {"space_group": "Pbca", "cell": {"a": 12.654, "b": 12.89, "c": 12.725}, "sites": [["Cd", "8c", 0.041, 0.2146, 0.0735], ["Cd", "8c", 0.0881, 0.0579, 0.7902], ["Cd", "8c", 0.0947, 0.5178, 0.9304], ["Cd", "8c", 0.2032, 0.5928, 0.5745], ["P", "8c", 0.0531, 0.5476, 0.452], ["P", "8c", 0.0964, 0.102, 0.5982], ["I", "8c", 0.0631, 0.7485, 0.676], ["I", "8c", 0.1828, 0.0748, 0.247], ["I", "8c", 0.2471, 0.6812, 0.9296]]}}, "measured": ["Measured at an unlisted temperature: a = 12.654 Å, b = 12.890 Å and c = 12.725 Å (Rebbah et al., Acta Crystallographica B, 1980; COD 1001135). The relaxed volume is 2.1% smaller. In the measured cell, the relaxed fractional coordinates put every atom within 0.08 Å of its measured place."], "notes_on_the_results": {"notes": ["Relaxed Cd₄P₂I₃: space group Pbca, 72 atoms in the primitive cell, 28.23 Å³ per atom, 5.83 g/cm³", "Neighbours: Cd1 has 2 P at 2.47 and 2.48 Å (166° apart) and 4 I at 3.18 to 3.52 Å [1 more I at 3.88 Å]. Cd2 has 2 P at 2.50 and 2.51 Å (155° apart) and 3 I (1 at 3.02, 1 at 3.08 and 1 at 3.43 Å) [1 more I at 3.89 Å]. Cd3 has 2 P at 2.62 and 2.65 Å, 2 I at 2.84 and 2.86 Å and 2 Cd at 3.00 and 3.41 Å [CdP₂I₂ tetrahedron, angles 93 to 116°]. Cd4 has 2 P at 2.51 and 2.54 Å (145° apart), 3 I (1 at 2.95, 1 at 3.02 and 1 at 3.58 Å) and 1 Cd at 3.41 Å [1 more P at 3.67 Å]. P1 has 1 P at 2.19 Å and 3 Cd (1 at 2.48, 1 at 2.50 and 1 at 2.51 Å). P2 has 5 Cd at 2.47 to 2.65 Å. I1 has 4 Cd at 2.95 to 3.52 Å. I2 has 4 Cd at 2.84 to 3.43 Å. I3 has 4 Cd (3 at 2.86 to 3.18 and 1 at 3.58 Å).", "Formation energy: −0.322 eV per atom, from hcp Cd (space group P6_3/mmc), black P (space group Cmce; measured enthalpies usually start from red P or else from white P, which lies higher) and solid I₂ (space group Cmce).", "Magnetism: no moments survive from a start with parallel spins.", "Band gap (PBEsol): 1.53 eV, indirect, from a point near k = (0.32, 0, 0.49) to Γ. At their nearest, the two edges' k-points lie 0.29 Å⁻¹ apart. The least direct gap is 1.55 eV, at Γ. Spin–orbit coupling, which is left out, may narrow this gap. In our tests on 207 iodides, pooled over methods from PBE and r²SCAN to hybrids and G₀W₀, it took 0.2 eV off the gap in the median, and up to 0.5. Here k is in the reciprocal axes of the conventional cell."]}, "run_times": {"this_calculation": ["The learned potential PET-MAD, first guess at the structure, which DFT may not use (72 atoms): 16 s on 4 vCPUs (AMD EPYC).", "VASP, PBEsol single point, 2 runs (72 atoms): 8.5 min (2 k-points, spin-polarised, light settings) and 38 min (3×3×3 k-mesh) on 32 vCPUs.", "The learned potential PET-OMat, finite-difference Hessian to precondition DFT's relaxation (72 atoms): 18 s on 4 vCPUs (AMD EPYC).", "VASP, PBEsol relaxation (72 atoms, 2 k-points, 5 steps): 24 min on 32 vCPUs (AMD EPYC).", "VASP, PBEsol single point with band energies (72 atoms, 8 k-points, bands at 70 k-points): 2.8 h on 32 vCPUs (AMD EPYC).", "Together these used 128 vCPU-hours."]}}